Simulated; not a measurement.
{"formula": "MgRhAs", "space_group": "P-62m", "property": "optical response and colour of a metal", "method": {"name": "r²SCAN", "program": "dft", "known_error": "In our tests on 21 metals, its reflectance near 633 nm missed the measured one by 4 percentage points in the median, but by 19 to 28 in copper, TiN and AuAl₂, and in an earlier test by 38 in VN."}, "notes": ["The spectrum is that of independent particles, without local fields or spin–orbit coupling. The free electrons' damping isn't calculated, but taken as 0.1 eV. The transitions between bands are smeared by 0.1 eV, and their lifetimes, which would smooth peaks and dips, are left out.", "A reflectance is a flat surface's at normal incidence, and the colour is that of its mirror reflection in daylight. They and ε are means over polarisations. The film is free-standing and has that mean ε, and the sunlight is AM1.5G. The sphere is far smaller than the wavelength, and a value for a range is a mean over photon energy. The dip is the lowest clear local minimum from 390 to 750 nm, and its place is only rough.", "The lowest plasmon is taken as the first energy at which ε₁ rises through zero with an ε₂ under 2, or under 5 if that zero is sharp. The strongest peak of energy loss can lie far higher. Over 8 eV ε₁ often grazes zero, so the plasmon can be many eV wide, and another zero could have counted. Its energy hasn't been tested against measurement."], "caution": "Some of these results are doubtful; see the notes after them.", "values": {"unscreened_plasma_energy_of_free_electrons_eV": 4.17, "least_unscreened_plasma_energy_over_polarisations_eV": 1.65, "polarisation_of_plasmon_and_onset": "along c", "lowest_plasmon_eV": 18.55, "interband_onset_eV": null, "reflectance_percent": {"450 nm": 39, "550 nm": 40, "633 nm": 53, "650 nm": 54}, "permittivity_at_633_nm": {"ε1": 2.3, "ε2": 14}, "dip_in_reflectance": {"wavelength_nm": 410, "reflectance_percent": 38}, "interband_ε2": {"0.5 eV": 14, "0.75 eV": 11, "1 eV": 16, "1.25 eV": 19, "1.5 eV": 17, "2 eV": 13, "3 eV": 11, "5 eV": 9.1}, "colour_CIELAB": {"L*": 71, "a*": 7, "b*": 4, "C*": 9}, "sunlight_absorbed_by_an_opaque_piece_percent": 46, "daylight_through_a_10_nm_film_percent": 35, "width_of_hyperbolic_range_eV": 0.62, "absorption_of_a_small_sphere_in_water_um2_per_um3": {"400 to 700 nm": 18, "700 to 1350 nm": 4.6}, "mean_interband_ε2_from_800_to_2500_nm": 15}, "structure": {"cell": {"a": 6.568, "c": 3.849}, "sites": [["Mg", "3f", 0.4196, 0, 0], ["Rh", "3g", 0.7576, 0, 0.5], ["As", "1a", 0, 0, 0], ["As", "2d", "1/3", "2/3", 0.5]], "relaxed_in": "r²SCAN", "starting_structure": "a calculated one from the Alexandria database"}, "ground_state": {"method": "r²SCAN", "program": "dft", "energy_above_hull_meV_per_atom": 59, "magnetic_order": "none"}, "notes_on_the_results": {"notes": ["The free electrons' plasma energy is 4.17 eV (1.6 across c and 6.8 along c). The plasmon is given for light polarised along c, where the crystal conducts best. That polarisation's ε₁ first rises through zero at 2.37 eV, but with an ε₂ of 4.8 that is too damped to count as a plasmon. With such a loss a zero counts only if its width is under a fifth of its energy, and this one's width is 1.09 eV. The lowest zero that is sharp, or has little loss, is the plasmon at 18.55 eV.", "Up to 8 eV, the mean ε₂ of the transitions between bands has local peaks of 19 at 1.3 eV, 15 at 3.3 eV, 11 at 5.3 eV and 9.0 at 7.0 eV. For light polarised along c, the ε₂ of the transitions between bands is already over 1 at 0.3 eV, the lowest energy that is looked at, so no onset is given. A clear window, in which it stays under 1 just above the plasmon, is looked for only where the plasmon lies under 5 eV.", "At 633 nm, by axis, ε is 6.1 + 19i across c and −5.1 + 4.9i along c. Depending on the polarisation, it reflects 48% across c and 61% along c, a contrast of 12 points by the unrounded values.", "Between 0.5 and 5 eV, a small sphere of it in water absorbs with its most prominent peak at 2.09 eV, where its cross-section for each volume is 24 μm² per μm³ and ε is −3.0 + 4.3i for the polarisation that absorbs most. By 5 eV that cross-section has risen further, to 36. The sphere's plasmon needs ε₁ near −3.5 and a small ε₂.", "From 0.47 eV to 1.09 eV the crystal is hyperbolic: ε₁ is negative for one polarisation and positive for another, and in both larger in size than ε₂. The loss matters least at 0.68 eV, where ε is 24 + 13i across c and −99 + 22i along c. Its lower end is set by the positive ε₁, and just beyond it ε is 14 + 14i across c. Its upper end is set by the positive ε₁, and just beyond it ε is 23 + 24i across c.", "Its free electrons move almost only along one direction. Such a metal often opens a gap by a Peierls distortion, which needs a larger cell or less symmetry than the relaxation allows."]}, "run_times": {"this_property": ["r²SCAN single point with independent-particle optics (9 atoms, 539 k-points, 125 bands, k·p interpolation between the k-points): 87 s on 4 vCPUs (AMD EPYC)."]}}